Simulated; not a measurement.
{"formula": "YFe2Al2B", "space_group": "P4/mmm", "property": "magnetic ground state among collinear orders", "method": {"name": "r²SCAN", "program": "dft", "known_error": "On metals of V to Ni other than oxides and halides in our tests, it told rightly whether a magnet has a net moment or is an antiferromagnet in 82 of 96, made strong magnets' net moments 14% too large on average, and gave moments to 13 of 22 that have no magnetic order. Its competing phases and elements may have used any of our builds. Put on one zero, their energies agreed within 0.13 meV per atom in nine of ten, but about one magnetic run in fifty ended in another state."}, "notes": ["The moments are spins alone, and a site's is that within a sphere whose radius is about 0.4 of its atom's shortest bond.", "r²SCAN puts the magnetic metals Cr, Fe and Co too low in energy beside many of their compounds, so one that has been made can seem unstable, most of all where that element is among its competing phases.", "Plain r²SCAN's moments in the antiferromagnetic metals that we tested were about right where the measured ones are large, but 1 to 2 μB too high where those are about 2 μB or less. Plain r²SCAN also gives moments, small or large, to many metals that have no magnetic order."], "caution": "Some of these results are doubtful; see the notes after them.", "values": {"magnetic_order": "antiferromagnetic", "kind_of_order_is_decided_in_this_method": true, "net_moment_μB_per_formula_unit": 0.0, "site_moments_μB": {"Fe": [1.8, -1.8]}, "list_of_orders": [{"order": "the ground state's order (spins opposed in half of the Fe–Fe pairs at 2.83 Å, all at 4.00 Å and none at 5.50 Å)", "energy_meV_per_magnetic_atom": -53}, {"order": "spins opposed in half of the Fe–Fe pairs at 2.83 Å, all at 4.00 Å and half at 5.50 Å", "energy_meV_per_magnetic_atom": -47}, {"order": "spins opposed in half of the Fe–Fe pairs at 2.83 Å, all at 4.00 Å and all at 5.50 Å", "energy_meV_per_magnetic_atom": -43}, {"order": "spins opposed in none of the Fe–Fe pairs at 2.83 Å, none at 4.00 Å and all at 5.50 Å", "energy_meV_per_magnetic_atom": -24}, {"order": "parallel spins", "energy_meV_per_magnetic_atom": 0}, {"order": "spins opposed in all of the Fe–Fe pairs at 2.83 Å, none at 4.00 Å and all at 5.50 Å (1.3 μB on Fe)", "energy_meV_per_magnetic_atom": 40}]}, "structure": {"cell": {"a": 4.001, "c": 5.499}, "sites": [["Y", "1a", 0, 0, 0], ["Fe", "2e", 0, 0.5, 0.5], ["Al", "2h", 0.5, 0.5, 0.2397], ["B", "1b", 0, 0, 0.5]], "relaxed_in": "r²SCAN", "starting_structure": "a calculated one, made by putting other elements into a structure from the Materials Project or the Crystallography Open Database and relaxing it with the learned potential PET-OMat"}, "ground_state": {"method": "r²SCAN", "program": "dft", "energy_above_hull_meV_per_atom": 79}, "notes_on_the_results": {"notes": ["By their coarse meshes of k-points, the list's energies can be several meV off.", "Spins are opposed in half of the Fe–Fe pairs at 2.83 Å and in all at 4.00 Å. The spins form alternating (110) layers, 2.8 Å apart.", "This is the lowest state found from 15 collinear starts. The list's distances and energies, per Fe, are from rougher runs with fewer k-points, on the structure relaxed from parallel spins. With the two compared states relaxed and with the full k-points, this state lies 59 meV per Fe below parallel spins. The list leaves out further states, from +31 up.", "In its magnetic order, a distortion strains the crystal by up to 1.0%, which is averaged out in the structure that is given."]}}